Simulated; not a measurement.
{"subject": "Segregation of P in place of Si to the coincidence interface of Si-terminated CoSi2(111) with Si-terminated 3C-SiC(111)", "series": ["Guests in place of Si at the coincidence interface of Si-terminated CoSi2(111) with Si-terminated 3C-SiC(111), in which the guest changes", "P in place of Si at the interfaces of CoSi2 (fluorite), in which the other material or the faces that meet changes"], "method": "Plane-wave PAW r²SCAN, at a cutoff of 510 eV, with no spin–orbit coupling, zero-point energy or entropy. The periodic cell has 212 sites and one guest for every 1.10 nm² of the interface, 11.3 Å from its images. Its size is fixed, and its second interface, whose atoms are held, is 12.5 Å away across the CoSi2. The learned potential PET-MAD proposed forms at the interface from 60 starts. r²SCAN relaxed 7 of those forms, mostly the likeliest to be lowest. The perfect crystal, in a cell of 96 sites, was searched likewise. Throughout, the perfect crystal included, the guest replaces one Si atom. It may prefer another sort of site, which isn't compared here. A guest beside a vacancy wasn't tried, and a large one may lie lower there. Nor was it tried on the sites of the SiC or inside that, where it may lie lower. Relaxations ran to 0.015 eV/Å, looser than the program's default, on 4 k-points with a Gaussian smearing of 0.25 eV. Each energy is a single point on 25 k-points, at a smearing of 0.15 eV, with a search for lower electronic states, extrapolated to no smearing. In those the program solves a few k-points and interpolates to the rest, which isn't its default, and the search's trials take a coarser mesh. The other cells' meshes are about as dense. The other methods are such single points on r²SCAN's lowest structures, scaled to their own volume of CoSi2: PBEsol (390 eV, lengths × 0.9993) and RPBE (390 eV, lengths × 1.0144). Neighbours are an element's atoms up to 1.25 times as far as its nearest. A segregation energy is a form's energy less that of the guest's lowest form in the perfect crystal, so a negative one means that the interface binds it. Whether the guest would dissolve or precipitate isn't tested.", "known_errors": "In our tests on 6 cases at interfaces, twice the area moved the lowest segregation energy by 0.04 eV on average (8% of the mean size, and at most 0.11 eV), and the change in the work of separation by 0.07 eV on average (8% of the mean size, and at most 0.18 eV). Harder searches on other potentials found a form over 0.05 eV lower, in the bulk or at the interface, in none of 20 random cases, and on the faces in 4 of 20. None of those tests had a compound wire or SiO2. ", "lab_check": "Too few measurements could be compared to pass or fail our segregation energies at interfaces. Against the only one, a loosely measured enthalpy at Al's interface with Al₂O₃, r²SCAN bound the guest too weakly, by 57% of the measured size.", "clean_interface": {"method": "r²SCAN", "surface_cells_of_wire_and_partner": [9, 13], "angle_between_their_shortest_lattice_vectors_deg": 13.9, "wire_strain_percent": 0, "partner_principal_strains_percent": [1.5, 1.5], "wire_thickness_A": 12.5, "partner_thickness_A": 10.2, "wire_atoms_in_a_full_layer": 27, "wire_atoms_added_at_the_interface": 0, "wires_outer_layers": [{"atoms": 27, "spacing_from_the_partners_first_layer_A": 2.81}], "pairs_across_the_interface": {"Co-C": {"shortest_A": 3.48}, "Co-Si": {"shortest_A": 2.53, "within_2.84_A": {"pairs_per_nm2": 5.4, "mean_A": 2.58}}, "Si-C": {"shortest_A": 2.94}, "Si-Si": {"shortest_A": 2.36, "within_2.66_A": {"pairs_per_nm2": 8.2, "mean_A": 2.46}}}, "a_layer_of_the_wire": "It has 3 planes, over which its values are means. The outermost plane is 2.18 Å from the partner's first layer.", "work_of_separation_J_m2": 2.98, "work_of_parting_one_layer_within_the_wire_J_m2": 3.09, "found_by": "learned potentials' searches over translations and the number of the wire's formula units, with the lowest forms relaxed in r²SCAN. The orientation and termination were chosen, and the interface was kept sharp."}, "in_the_perfect_crystal": [{"form": "in place of Si", "r²SCAN": {"site_without_the_guest": {"neighbours": "4 Co at a mean 2.30 Å and 6 Si at a mean 2.66 Å", "Voronoi_volume_A3": 13.5}, "guest_to_neighbours_A": {"Co": [2.23, 2.23, 2.24, 2.24], "Si": [2.69, 2.69, 2.69, 2.7, 2.7, 2.7]}, "guest_Voronoi_volume_A3": 13.3, "largest_move_of_the_host_A": 0.07, "guest_Bader_charge_e": -0.36, "guest_Hirshfeld_moment_muB": 0.0}, "PBEsol": {"guest_Hirshfeld_moment_muB": 0.0}, "RPBE": {"guest_Hirshfeld_moment_muB": 0.0}}], "at_the_interface": [{"form": "in place of Si, 1.1 Å from the plane (the roomiest site)", "such_places_per_nm2": 2.72, "r²SCAN": {"site_without_the_guest": {"neighbours": "3 Co at a mean 2.28 Å and 4 Si at a mean 2.50 Å", "Voronoi_volume_A3": 14.6}, "guest_to_neighbours_A": {"Co": [2.21, 2.22, 2.26], "Si": [2.31, 2.51, 2.57, 2.74]}, "guest_Voronoi_volume_A3": 14.3, "largest_move_of_the_host_A": 0.1, "guest_Bader_charge_e": -0.85, "guest_Hirshfeld_moment_muB": 0.0, "segregation_energy_eV": -0.69}, "PBEsol": {"guest_Hirshfeld_moment_muB": 0.0}, "RPBE": {"guest_Hirshfeld_moment_muB": 0.0}}, {"form": "in place of Si, 1.0 Å from the plane", "such_places_per_nm2": 2.72, "r²SCAN": {"site_without_the_guest": {"neighbours": "3 Co at a mean 2.25 Å, 4 Si at a mean 2.55 Å and 2 C at a mean 3.29 Å", "Voronoi_volume_A3": 13.8}, "guest_to_neighbours_A": {"Co": [2.19, 2.21, 2.22], "Si": [2.32, 2.4, 2.7, 2.89], "C": [2.94, 3.52, 3.67]}, "guest_Voronoi_volume_A3": 13.6, "largest_move_of_the_host_A": 0.17, "guest_Bader_charge_e": -0.89, "guest_Hirshfeld_moment_muB": 0.0, "segregation_energy_eV": -0.66}}, {"form": "in place of Si, 1.1 Å from the plane", "such_places_per_nm2": 2.72, "r²SCAN": {"site_without_the_guest": {"neighbours": "3 Co at a mean 2.19 Å and 6 Si at a mean 2.68 Å", "Voronoi_volume_A3": 13.2}, "guest_to_neighbours_A": {"Co": [2.13, 2.13, 2.13], "Si": [2.52, 2.58, 2.6, 2.65, 2.71, 3.11]}, "guest_Voronoi_volume_A3": 13.0, "largest_move_of_the_host_A": 0.07, "guest_Bader_charge_e": -0.49, "guest_Hirshfeld_moment_muB": 0.0, "segregation_energy_eV": -0.24}}, {"form": "in place of Si, 2.5 Å from the plane", "such_places_per_nm2": 0.91, "r²SCAN": {"site_without_the_guest": {"neighbours": "4 Co at a mean 2.29 Å and 6 Si at a mean 2.60 Å", "Voronoi_volume_A3": 12.8}, "guest_to_neighbours_A": {"Co": [2.22, 2.22, 2.22, 2.22], "Si": [2.54, 2.54, 2.55, 2.72, 2.72, 2.73]}, "guest_Voronoi_volume_A3": 12.6, "largest_move_of_the_host_A": 0.08, "guest_Bader_charge_e": -0.4, "guest_Hirshfeld_moment_muB": 0.0, "segregation_energy_eV": -0.01}}, {"form": "in place of Si, 2.5 Å from the plane", "such_places_per_nm2": 2.72, "r²SCAN": {"site_without_the_guest": {"neighbours": "4 Co at a mean 2.33 Å and 6 Si at a mean 2.60 Å", "Voronoi_volume_A3": 13.0}, "guest_to_neighbours_A": {"Co": [2.21, 2.23, 2.27, 2.38], "Si": [2.42, 2.56, 2.57, 2.71, 2.72, 2.86]}, "guest_Voronoi_volume_A3": 12.9, "largest_move_of_the_host_A": 0.09, "guest_Bader_charge_e": -0.53, "guest_Hirshfeld_moment_muB": 0.0, "segregation_energy_eV": 0.1}}, {"form": "in place of Si, 2.5 Å from the plane", "such_places_per_nm2": 2.72, "r²SCAN": {"site_without_the_guest": {"neighbours": "4 Co at a mean 2.32 Å and 6 Si at a mean 2.61 Å", "Voronoi_volume_A3": 13.0}, "guest_to_neighbours_A": {"Co": [2.21, 2.23, 2.26, 2.33], "Si": [2.48, 2.52, 2.57, 2.69, 2.78, 2.86]}, "guest_Voronoi_volume_A3": 12.9, "largest_move_of_the_host_A": 0.1, "guest_Bader_charge_e": -0.49, "guest_Hirshfeld_moment_muB": 0.0, "segregation_energy_eV": 0.12}}, {"form": "in place of Si, 2.5 Å from the plane (the tightest site)", "such_places_per_nm2": 0.91, "r²SCAN": {"site_without_the_guest": {"neighbours": "4 Co at a mean 2.31 Å and 6 Si at a mean 2.59 Å", "Voronoi_volume_A3": 12.8}, "guest_to_neighbours_A": {"Co": [2.2, 2.27, 2.27, 2.27], "Si": [2.59, 2.59, 2.59, 2.66, 2.66, 2.66]}, "guest_Voronoi_volume_A3": 12.8, "largest_move_of_the_host_A": 0.06, "guest_Bader_charge_e": -0.43, "guest_Hirshfeld_moment_muB": 0.0, "segregation_energy_eV": 0.14}}], "lowest_form": {"segregation_energy_eV": {"r²SCAN": -0.69, "PBEsol": -0.64, "RPBE": -0.62}, "agreement": "The methods agree on the sign. In r²SCAN, PBEsol and RPBE the interface binds the guest. They span 0.07 eV, or 10% of the largest."}, "cohesion": {"method": "The cell is parted between its two materials by 13 Å of vacuum, with a dipole correction, and relaxed. The change in the work of separation is the guest's energy on the faces less that in its lowest form at the interface (Rice and Wang's measure), so a positive one strengthens it and a negative one embrittles it. This is ideal brittle parting, with no plasticity, and it matters only as far as the guest gathers there. r²SCAN relaxed 3 of the potential's forms on the faces. The two materials stay joined at the cell's second interface.", "lab_check": "This sort missed its lab check, of the sign of a guest's effect on adhesion. With the guest in the lowest form that counted on either face, r²SCAN (in some cases r²SCAN+rVV10) had the right sign in 12 of 13 cases where it lowers a measured adhesion, and in 6 of 11 where it raises one (3 of 11 before we found values on oxides' faces unsound, and stopped counting them). With the guest kept on the wire's face those were 9 of 13 and 9 of 11. Most of the measurements are loose, and a bare face can be far more reactive than a real one.", "doubts": ["Some of these results are doubtful; see the notes after them."], "with_the_guest_on_the_face_of_the_wire": {"form": "in place of Si, in the outermost plane of the face of CoSi2", "r²SCAN": {"site_without_the_guest": {"neighbours": "3 Co at a mean 2.27 Å and 3 Si at a mean 2.62 Å"}, "guest_to_neighbours_A": {"Co": [2.21, 2.21, 2.22], "Si": [2.62, 2.63, 2.65]}, "largest_move_of_the_host_A": 0.06, "guest_Bader_charge_e": -0.35, "guest_Hirshfeld_moment_muB": 0.0, "change_in_work_function_eV": 0.01, "segregation_energy_eV": -0.91}, "PBEsol": {"guest_Hirshfeld_moment_muB": 0.0}, "RPBE": {"guest_Hirshfeld_moment_muB": 0.0}, "change_in_work_of_separation_eV_per_guest": {"r²SCAN": -0.22, "PBEsol": -0.19, "RPBE": -0.27}, "at_this_coverage": {"r²SCAN": {"J_m2": -0.03, "percent_of_the_clean_work": -1.1}}, "agreement": "The methods agree on the sign. In r²SCAN, PBEsol and RPBE it lowers the work of separation of the interface. They span 0.08 eV, or 30% of the largest."}, "with_the_guest_on_the_face_of_the_other_material": {"form": "1.7 Å beyond the outermost plane of the face of SiC, with one Si site left empty on the other face", "r²SCAN": {"site_without_the_guest": {"neighbours": "3 Co at a mean 2.27 Å and 3 Si at a mean 2.62 Å"}, "guest_to_neighbours_A": {"Si": [2.38, 2.38, 2.38], "C": [3.04, 3.05, 3.05]}, "largest_move_of_the_host_A": 0.16, "guest_Bader_charge_e": -1.07, "guest_Hirshfeld_moment_muB": 0.04, "change_in_work_function_eV": 0.05, "segregation_energy_eV": -0.45}, "PBEsol": {"guest_Hirshfeld_moment_muB": 0.06}, "RPBE": {"guest_Hirshfeld_moment_muB": 0.05}, "change_in_work_of_separation_eV_per_guest": {"r²SCAN": 0.24, "PBEsol": 0.11, "RPBE": -0.34}, "at_this_coverage": {"r²SCAN": {"J_m2": 0.03, "percent_of_the_clean_work": 1.2}}, "agreement": "The methods disagree on the sign. In RPBE it lowers the work of this parting, which isn't the easiest. In r²SCAN and PBEsol it raises the work of this parting, which isn't the easiest. They span 0.58 eV, or 171% of the largest."}, "notes_on_the_results": {"doubts": ["In r²SCAN, PBEsol and RPBE, on the faces, the cell without the guest is magnetic, and the guest can change its moments."]}}, "structure": {"about": "The lowest form at the interface, relaxed in r²SCAN, in Å, from the guest outwards. The interface is normal to z.", "cell": [[11.276, 0.0, 0.0], [-5.638, 9.765, 0.0], [0.0, 0.0, 22.622]], "atoms": "P 0.00 0.00 0.00; Co 1.83 1.02 -0.71; Co -1.87 0.95 -0.72; Co -0.14 -2.22 -0.40; Si 0.34 0.33 2.26; Si 1.76 -1.14 -1.39; Si -0.05 2.14 -1.41; Si -2.03 -1.24 -1.37; C 0.85 -1.41 2.78; C -1.39 0.87 2.85; Si -0.46 -2.63 2.08; Si -2.72 -0.35 2.26; Si -0.07 -2.23 -2.84; Si 1.83 1.04 -2.95; C 1.63 1.58 2.85; Si 1.76 3.21 -0.04; Si -1.93 1.00 -2.95; Si -3.66 -0.16 0.08; Si -1.92 3.14 -0.04; Si 1.75 -3.26 0.00; Si 3.73 0.12 0.08; Si -1.82 2.62 2.25; Si 2.62 -1.97 2.13; Si -1.97 -3.38 0.01; C -2.21 -2.10 2.81; Co 3.58 -2.08 -0.32; Si 3.36 1.05 2.26; Si 1.23 3.36 2.25; Co -0.06 2.10 -3.67; Co 1.81 -1.14 -3.65; Co -1.97 -1.18 -3.61; Co -0.10 4.31 -0.74; Si -0.08 -0.07 -4.44; Si 3.77 2.10 -1.34; Si -3.75 2.13 -1.36; Si -0.07 -4.38 -1.37; Co -3.91 -2.40 -0.33; C -0.49 3.85 2.86; C 3.83 -0.68 2.90; Si 0.80 -1.42 4.70; Si -1.39 0.86 4.75; Si 3.68 -2.21 -2.80; C -0.08 -4.41 2.72; Si -0.08 4.28 -2.96; Si 1.65 1.59 4.75; Si -3.86 -2.26 -2.80; Si -3.55 -3.29 2.13; C -4.45 0.11 2.91; C -3.60 3.05 2.78; C -0.94 -0.90 5.34; C 2.98 -3.72 2.80; Co 3.73 2.11 -3.60; Si -2.23 -2.14 4.70; Co -5.52 1.04 -0.32; Co -3.82 2.10 -3.64; Si -4.96 1.79 2.13; Co -0.07 -4.39 -3.62; C 2.08 -0.17 5.36; Si 1.82 3.19 -4.43; C -0.08 2.10 5.36; Si 3.72 -0.05 -4.44; Si -1.95 3.20 -4.43; Si 1.81 -3.30 -4.42; Si 3.65 -4.32 -1.35; Si 5.57 -1.15 -1.24; Co -3.83 4.37 -0.43; Si -3.84 -0.10 -4.44; Si -1.96 -3.32 -4.43; C 2.50 4.67 2.79; Si -0.51 3.86 4.75; Si 3.81 -0.67 4.78; Si 5.55 -1.15 2.42; Si -1.92 -1.12 -5.89; C 1.22 -3.17 5.31; Si -0.07 2.10 -5.94; Si 1.88 -1.09 -5.94; C -3.13 1.37 5.36; Si 5.39 -3.38 0.09; Si -0.08 -4.41 4.64; Si -5.67 1.02 -2.78; Si -3.83 4.28 -2.84; Si -5.63 3.20 -0.01; Si -4.43 0.11 4.78; Si -3.98 4.79 2.06; Si 2.96 -3.68 4.70; Si -3.58 3.10 4.70; Co 5.57 -1.15 -3.55; Si 4.75 -4.16 2.26; C 2.94 2.86 5.33; Co 3.66 -4.37 -3.61; Co -0.05 -0.02 -6.77; C -1.80 -3.90 5.31; C -3.96 -1.64 5.35; Si 2.53 4.63 4.70; Si 3.65 2.12 -5.88; C -2.25 4.34 5.34; C 4.25 -2.43 5.35; C 6.01 -2.88 2.91; Si -3.81 2.01 -5.94; Si -0.07 -4.40 -5.88; Si -0.96 -0.90 7.25; C 5.10 0.62 5.35; Si -0.02 -2.21 -7.21; Si -0.08 2.10 7.24; Si 2.07 -0.18 7.25; C -6.65 2.36 2.80; Co 1.76 3.19 -6.77; Co -1.93 3.14 -6.76; Co 1.86 -3.33 -6.75; Co -1.96 -3.27 -6.75; Co 3.76 0.04 -6.79; Co -3.78 -0.18 -6.79; Si 5.54 -3.29 -4.44; C 0.34 0.35 7.86; Si 1.83 1.02 -7.59; Si -5.69 3.19 -4.41; Si -1.97 0.99 -7.59; Si 1.22 -3.17 7.22; Si -3.14 1.38 7.25; Si 5.56 -1.15 -5.91; Si 6.01 -2.90 4.78; Si 3.70 -4.45 -5.88; C -0.50 -2.65 7.85; Si 2.96 2.84 7.24; C -5.30 3.61 5.31; C -2.70 -0.35 7.88; Si -1.80 -3.90 7.22; Si -3.96 -1.63 7.23; Si -6.61 2.37 4.70; Si -7.08 4.14 2.06; C 2.54 -1.94 7.84; C -1.81 2.62 7.86; C 1.23 3.34 7.86; Co -7.50 4.24 -0.42; C 3.36 1.07 7.88; Si 3.63 -2.08 -7.58; Si -0.09 4.30 -7.59; Si 4.26 -2.43 7.23; Si -2.24 4.36 7.24; Si 7.48 -4.46 -1.38; Si -3.94 -2.35 -7.58; Si 5.09 0.61 7.23; Si -0.10 0.03 -9.04; Si -7.58 4.28 -2.84; Si -3.83 4.21 -7.21; C -3.52 -3.37 7.84; Co 5.44 -3.31 -6.79; Co 7.45 -4.40 -3.66; Co -5.74 3.15 -6.74; C -4.89 1.86 7.84; Si -5.56 0.99 -7.58; C 6.44 -4.66 5.36; C 5.56 -1.15 7.77; Co -0.32 -2.27 -9.36; Si -5.30 3.61 7.22; Si 1.75 -3.05 -9.02; Si 1.72 3.13 -9.04; Si 0.34 0.34 9.74; Si -1.86 3.16 -9.04; Si -3.72 -0.38 -9.06; Si 3.89 0.20 -9.06; Si -2.16 -3.50 -9.02; C -3.99 4.85 7.85; C 4.74 -4.17 7.88; Si -0.48 -2.63 9.76; Si -2.72 -0.30 9.80; Si -1.82 2.63 9.74; Co 1.90 1.03 -10.02; Co -2.00 0.93 -10.02; Si 2.60 -1.98 9.75; Si 1.24 3.35 9.74; Si 3.32 1.02 9.80; C 0.86 -1.41 10.29; Si 7.36 -4.37 -5.95; C -1.37 0.92 10.43; C 1.59 1.58 10.43; Si 1.28 -1.23 -10.53; Co 3.43 -1.73 -9.98; C -2.19 -2.03 10.32; Si 6.46 -4.65 7.25; Si -2.11 -1.56 -10.47; Si -0.08 2.10 -10.65; Si -3.52 -3.30 9.75; Co -0.14 4.36 -10.02; Si 5.23 -3.27 -9.06; Si -5.46 3.10 -9.02; Co -3.74 4.50 -9.36; Si -4.95 1.83 9.75; C 3.87 -0.76 10.36; C -0.46 3.81 10.43; Si 5.56 -1.15 9.62; Si -0.08 -4.41 -10.30; Co -5.16 0.98 -9.98; C -0.08 -4.41 10.40; C -7.03 4.12 7.85; C -4.54 0.12 10.36; C -3.59 3.05 10.29; Si -7.63 4.31 -7.21; C 3.03 -3.76 10.32; Si -3.64 2.59 -10.53; Si 4.10 2.18 -10.47; C 2.49 4.68 10.29; Si -3.98 4.82 9.76; Si 4.80 -4.17 9.80; Si 3.40 -4.07 -10.47; Si 5.56 -1.15 -10.54; C 6.07 -2.80 10.36; C -6.72 2.34 10.32; Co 7.13 -2.70 -9.98; Co -7.45 4.08 -9.36; Si -7.05 4.13 9.76; Si 7.76 -4.82 -10.53"}, "run_times": ["relaxations with the learned potential PET-MAD, which propose the guest's sites, 3 runs (96 to 212 atoms): 45 to 702 s each on 16 vCPUs (AMD EPYC).", "r²SCAN relaxation, 11 runs (96 to 212 atoms): 68 to 438 s each on 8 vCPUs (AMD EPYC, Intel Xeon).", "r²SCAN single point, with a search for lower electronic states, in the DFT code, 2 runs (96 atoms): 477 to 519 s each on 8 vCPUs (AMD EPYC).", "PBEsol stresses of the perfect crystal, for its lattice, in the DFT code (3 atoms): 6 s on 16 vCPUs (AMD EPYC).", "PBEsol single point, with a search for lower electronic states, in the DFT code, 2 runs (96 atoms): 176 to 190 s each on 8 vCPUs (AMD EPYC).", "RPBE stresses of the perfect crystal, for its lattice, in the DFT code (3 atoms): 6 s on 16 vCPUs (AMD EPYC).", "RPBE single point, with a search for lower electronic states, in the DFT code, 2 runs (96 atoms): 163 to 179 s each on 8 vCPUs (AMD EPYC).", "r²SCAN single point, with a search for lower electronic states, in the DFT code, 8 runs (212 atoms): 862 to 1,340 s each on 16 vCPUs (AMD EPYC, Intel Xeon).", "PBEsol single point, with a search for lower electronic states, in the DFT code, 2 runs (212 atoms): 332 to 337 s each on 16 vCPUs (AMD EPYC).", "RPBE single point, with a search for lower electronic states, in the DFT code, 2 runs (212 atoms): 321 to 403 s each on 16 vCPUs (AMD EPYC).", "r²SCAN relaxation, 5 runs (212 atoms): 441 to 1,901 s each on 16 vCPUs (AMD EPYC, Intel Xeon).", "r²SCAN single point, with a search for lower electronic states, in the DFT code, 2 runs (212 atoms): 37 to 103 s each on one H200.", "r²SCAN relaxation (212 atoms): 20 s on one H200.", "r²SCAN single point, with a search for lower electronic states, in the DFT code, 4 runs (212 atoms): 36 to 78 s each on one H100.", "r²SCAN relaxation, 2 runs (212 atoms): 18 to 23 s each on one H100.", "PBEsol single point, with a search for lower electronic states, in the DFT code, 2 runs (212 atoms): 37 to 61 s each on one H100.", "PBEsol single point, with a search for lower electronic states, in the DFT code (212 atoms): 22 s on one H200.", "RPBE single point, with a search for lower electronic states, in the DFT code, 2 runs (212 atoms): 23 to 52 s each on one H100.", "RPBE single point, with a search for lower electronic states, in the DFT code (212 atoms): 21 s on one H200."]}